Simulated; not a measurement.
{"formula": "SiS2", "space_group": "P2_1/c", "property": "point defect", "of": {"defect": "interstitial Si"}, "method": {"name": "r²SCAN supercell at one k-point, searched from several starting structures in PBEsol, corrected for its size, and set against HSE06's band edges", "program": "VASP 6.6.1, with our DFT code for the band edges and the permittivity, and pydefect 0.10.1 for the correction"}, "notes": ["Charges from +4 to −2 were calculated, in a supercell of 72 atoms whose images lie 10.5 Å apart. There, at one mean-value k-point, away from Γ, VASP relaxed 30 defect structures with PBEsol, and then, with r²SCAN, the best at each charge that the defect held. A relaxation stops, often at its first step in the second functional, once it is predicted to gain under 4 meV more in the first or 8 meV in the second, and that gain is counted. One that runs out of steps may have up to 50 meV left. The size correction (after Kumagai and Oba) uses a static permittivity of 5.5 to 6.4 by axis.", "The remaining notes are on the crystal's structure and ground state.", "The gap in r²SCAN is typically 20 to 30% too narrow, by our tests."], "caution": "Some of these results are doubtful; see the notes after them.", "values": {"host_band_gap_eV": 3.86, "stable_charges": [4, 2, 0, -1, -2], "transition_levels": [{"charges": "+4/+2", "above_valence_band_eV": 0.15, "below_conduction_band_eV": 3.71}, {"charges": "+2/0", "above_valence_band_eV": 1.77, "below_conduction_band_eV": 2.09}, {"charges": "0/-1", "above_valence_band_eV": 2.94, "below_conduction_band_eV": 0.92}, {"charges": "-1/-2", "above_valence_band_eV": 3.24, "below_conduction_band_eV": 0.62}], "formation_energy_with_fermi_level_at_valence_band_top_eV": {"+4": -0.81, "+3": -0.48, "+2": -0.51, "+1": 1.77, "0": 3.03, "-1": 5.97, "-2": 9.22}, "formation_energy_with_fermi_level_in_mid_gap_eV": 3.03, "growth_for_these_energies": {"favours_the_defect": "most", "chemical_potentials_from_elements_at_0_K_eV": {"Si": 0.0}, "in_equilibrium_with": ["elemental Si"]}, "opposite_growth": {"chemical_potentials_from_elements_at_0_K_eV": {"Si": -2.23}, "in_equilibrium_with": ["elemental S"], "adds_to_formation_energy_eV": 2.23}, "unpaired_electrons": {"+4": 0, "+2": 0, "0": 0, "-1": 1, "-2": 0}, "capture_of_a_carrier": {"charge_before": -1, "captures": "hole", "zero_phonon_line_eV": 2.94, "relaxation_energy_eV": 0.82, "mean_phonon_energy_meV": 32, "huang_rhys_factor": null, "classical_barrier_to_nonradiative_capture_eV": 1.36, "emission_peak_if_radiative_eV": 2.12, "emission_width_at_300_K_eV": 0.51}}, "structure": {"cell": {"a": 7.39, "b": 7.52, "c": 15.081, "beta": 101.89}, "sites": [["Si", "4e", 0.0591, 0.1406, 0.3365], ["Si", "4e", 0.1966, 0.1294, 0.6645], ["Si", "4e", 0.3653, 0.1295, 0.0009], ["S", "4e", 0.0863, 0.611, 0.9036], ["S", "4e", 0.0894, 0.1276, 0.921], ["S", "4e", 0.2242, 0.6228, 0.2308], ["S", "4e", 0.2554, 0.1409, 0.2495], ["S", "4e", 0.4054, 0.1372, 0.5843], ["S", "4e", 0.4143, 0.6184, 0.5713]], "relaxed_in": "r²SCAN", "starting_structure": "a calculated one from the Materials Project"}, "ground_state": {"method": "r²SCAN", "program": "our DFT code", "energy_above_hull_meV_per_atom": 18, "magnetic_order": "none"}, "notes_on_the_results": {"notes": ["Aligned by the mean electrostatic potential, HSE06's valence-band top lies 0.46 eV below r²SCAN's, and its conduction-band bottom 0.20 eV above r²SCAN's, whose gap is 3.20 eV with the supercell's settings. Unless it is said below, a deep level stays put while those edges move, so its depth changes by that edge's shift.", "The level (+4/+2) takes more than one electron at once (negative U), and there the charge +3 lies 0.18 eV higher. The level (+2/0) takes more than one electron at once (negative U), and there the charge +1 lies 0.50 eV higher.", "At a charge of +2, it has 4 S at 2.42 to 2.76 Å. At a charge of +4, it has 4 S at 2.10 to 2.20 Å, and one Si atom has moved 1.0 Å away from it. At a charge of 0, it has 1 S at 1.94 Å and 2 Si at 2.29 Å, and one S atom has moved 1.4 Å away from it. At a charge of −1, with one unpaired electron and 46% of the atoms' spin on one Si, it has 1 S at 2.03 Å and 2 Si at 2.28 to 2.32 Å, and one S atom has moved 1.7 Å away from it. At a charge of −2, it has 1 S at 2.12 Å and 2 Si at 2.26 to 2.32 Å, and one S atom has moved 1.9 Å away from it.", "At a charge of −1 the defect can capture a hole from the valence-band top, which frees 2.94 eV. The atoms then move, by 8.0 amu^½ Å in mass-weighted distance, and give 0.82 eV to phonons, so the emission peaks at 2.12 eV. Of that relaxation, 0.08 eV is the correction for the cell's size, mostly for the ions' polarisation beyond it. The motion and its forces are only those within the cell. By the forces that set off that motion, the phonons' mean energy is 32 meV, and so the Huang–Rhys factor is 26. That makes the band 0.38 eV wide at half its height in the cold, and 0.51 eV at 300 K. The two states' parabolas cross 1.4 eV up, which is the classical barrier to capture without light. Any error in HSE06's gap passes into these energies. Stiff modes rule the phonons' mean energy, and far softer ones the atoms' motion, so that Huang–Rhys factor can't be trusted. The hole is taken from its band's edge, though by this method it first traps itself in this crystal, by 0.19 eV, which would lower the zero-phonon line by as much. In our tests in GaN, this method's emission peaks were 0.15 to 0.9 eV too low.", "That near the valence-band top, and at so high a charge, (+4/+2) may not lie in the gap at all, given the error of the correction for the cell's size.", "With the Fermi level less than 0.25 eV above the valence-band top its energy is below zero, so it would form until it had pushed the Fermi level back.", "The size correction reaches 3.9 eV, so the energy at a charge of +4 and +3 is less sure. The level (+4/+2) lies inside r²SCAN's own valence band, and would leave the gap if it moved with that edge to HSE06's. By this method, the last hole at a charge of +4 is bound hardly more deeply, if at all, than one that traps itself in the perfect crystal, which gains 0.19 eV with its self-interaction avoided. So it may belong or pass to the host, and that charge may not be stable. Each charge's spin was chosen at a k-point that splits degenerate levels, and in PBEsol unless another came close there, so a higher one may be the true one. Only its likeliest places were calculated, so a lower one may have been missed. Only the nearest neighbours are listed, so longer bonds may be left out. HSE06 often makes so wide a gap too narrow, by a few tenths of an eV or, in the widest, by over 2 eV, so levels may lie further from one edge or both than is given, and one just inside the true gap may be missed. The edges' error also passes into the formation energies of charged states, and of those with a shallow or localised carrier.", "The remaining notes are on the crystal's structure and ground state.", "The crystal lies 18 meV per atom above another structure of this formula, one built by analogy with a form of GeS₂, in space group P2_1/c too, whose strongest bonds, judged by their lengths, form layers.", "Another structure of this formula, a measured one (COD 1010272) in space group Ibam, whose strongest bonds, judged by their lengths, form chains, lies 16 meV per atom below the crystal."], "on_the_method": {"known_error": "This sort of defect wasn't checked systematically, but donors' levels deeper than 0.1 eV were 0.4 eV from measured ones on average, and anion vacancies' 0.6 eV; formation energies were 0.5 eV off for Schottky and Frenkel pairs, nearly all in halides, and a like calculation of neutral oxygen vacancies was 0.8 eV off."}}, "run_times": {"this_property": ["Our DFT code, r²SCAN single point (36 atoms, 12 k-points): 10 s on 4 vCPUs (AMD EPYC).", "Our DFT code, HSE06 single point with band energies (36 atoms, 9 k-points, bands at 1 k-point): 1.7 min on 32 vCPUs (AMD EPYC).", "Our DFT code, r²SCAN single point with band energies (36 atoms, 24 k-points, bands at 4 k-points): 14 s on 16 vCPUs (AMD EPYC).", "Our DFT code, r²SCAN DFPT Γ-point phonons, permittivity and Born charges with their ground state (36 atoms, 12 k-points, further k-points of its own for the field's response): 2.0 min on 16 vCPUs (AMD EPYC).", "pydefect, finite-size charge corrections, 31 runs: 2 to 3 s each on 4 vCPUs (AMD EPYC), summing to 73 s.", "Its runs, timed or not, include those on the perfect crystal, and any on an element, but not those behind its hull of competing phases."]}}